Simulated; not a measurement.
{"formula": "Na3PtH4", "space_group": "Cmcm", "property": "electric field gradients and quadrupole couplings", "method": {"name": "r²SCAN", "program": "dft", "known_error": "These runs use's own PAW data, which differ from the ground state's."}, "notes": ["The gradients are for atoms at rest. Vzz is the tensor's principal value of largest size. A coupling is the size of eQVzz/h, for the isotope's tabulated quadrupole moment Q (Stone, IAEA, INDC(NDS)-0833, 2021). A site's number counts its element's sites in the structure's order.", "Spin–orbit coupling is left out, which can move the gradients at and beside Pt. In our tests it moved some heavy elements' by next to nothing, and Bi's in Bi₂Se₃ by over half.", "We haven't compared a gradient at Pt with measurement, so the known error doesn't cover it.", "Our tests had no ²H."], "caution": "Some of these results are doubtful; see the notes after them.", "structure": {"cell": {"a": 4.85, "b": 9.711, "c": 9.616}, "sites": [["Na", "4c", 0, 0.0229, 0.25], ["Na", "8f", 0, 0.3247, 0.0813], ["Pt", "4c", 0, 0.6985, 0.25], ["H", "8f", 0, 0.183, 0.6264], ["H", "8f", 0, 0.4255, 0.6332]], "relaxed_in": "r²SCAN", "starting_structure": "a guess, made by putting other elements into another crystal's structure, and relaxing or resizing it with learned potentials"}, "values": {"sites": {"Na1": {"Vzz_1e21_V_per_m2": 1.67, "asymmetry": 0.89, "isotope": "23Na", "quadrupole_coupling_size_MHz": 4.2, "highest_NQR_line_MHz": 2.36}, "Na2": {"Vzz_1e21_V_per_m2": -1.21, "asymmetry": 0.88, "isotope": "23Na", "quadrupole_coupling_size_MHz": 3.03, "highest_NQR_line_MHz": 1.7}, "Pt": {"Vzz_1e21_V_per_m2": 29.1, "asymmetry": 0.01, "Vzz_axis": "along a"}, "H1": {"Vzz_1e21_V_per_m2": 1.14, "asymmetry": 0.09, "isotope": "2H", "quadrupole_coupling_size_MHz": 0.078, "highest_NQR_line_MHz": 0.061}, "H2": {"Vzz_1e21_V_per_m2": 1.28, "asymmetry": 0.15, "isotope": "2H", "quadrupole_coupling_size_MHz": 0.088, "highest_NQR_line_MHz": 0.07}}}, "ground_state": {"method": "r²SCAN", "program": "dft", "energy_above_hull_meV_per_atom": 5, "magnetic_order": "none"}, "notes_on_the_results": {"notes": ["By Löwdin's projections in the DFT code, Pt's d orbitals hold 9.07 electrons, and dxy + dx²−y² − (dxz + dyz)/2 − dz² is −0.48, with z along the axis of Vzz. These counts move charge from anions to cations, so they compare only between sites with like neighbours, and to about 0.03 electron. A positive imbalance makes Vzz more positive, but uneven p orbitals, which aren't counted, often outweigh it.", "The gradient at Pt is what is left of large parts that cancel.", "At Na1, Na2, H1 and H2, a coarser mesh of k-points may change the gradient by up to a quarter, or by 0.04 × 10²¹ V/m² where it is small.", "Where the asymmetry is near 1, Vzz's sign and axis say little."]}, "run_times": {"this_property": ["r²SCAN single point with electric field gradients (16 atoms, 960 k-points): 1.9 min on 4 vCPUs (Intel Xeon).", "r²SCAN single point with electric field gradients on a coarser k-mesh as a check (16 atoms, 384 k-points): 34 s on 4 vCPUs (Intel Xeon).", "r²SCAN single point (16 atoms, 384 k-points): 9 s on 16 vCPUs (AMD EPYC).", "Together these used 12 vCPU-minutes."]}}